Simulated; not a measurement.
{"formula": "MnRhAl2", "space_group": "P4/mmm", "property": "optical response and colour of a metal", "method": {"name": "r²SCAN", "program": "dft", "known_error": "In our tests on 21 metals, its reflectance near 633 nm missed the measured one by 4 percentage points in the median, but by 19 to 28 in copper, TiN and AuAl₂, and in an earlier test by 38 in VN."}, "notes": ["The spectrum is that of independent particles, without local fields or spin–orbit coupling. The free electrons' damping isn't calculated, but taken as 0.1 eV. The transitions between bands are smeared by 0.1 eV, and their lifetimes, which would smooth peaks and dips, are left out.", "A reflectance is a flat surface's at normal incidence, and the colour is that of its mirror reflection in daylight. They and ε are means over polarisations. The film is free-standing and has that mean ε, and the sunlight is AM1.5G. The sphere is far smaller than the wavelength, and a value for a range is a mean over photon energy.", "These are the figures of the magnetic order that is given, and can change much with that order. The plasma energy and colour can be far off if the moments are false.", "The lowest plasmon is taken as the first energy at which ε₁ rises through zero with an ε₂ under 2, or under 5 if that zero is sharp. The strongest peak of energy loss can lie far higher. Over 8 eV ε₁ often grazes zero, so the plasmon can be many eV wide, and another zero could have counted. Its energy hasn't been tested against measurement.", "The remaining notes are on the crystal's structure and ground state.", "r²SCAN can give a metal moments that are too large, or that the real one lacks, and can choose the wrong order."], "values": {"unscreened_plasma_energy_of_free_electrons_eV": 5.14, "least_unscreened_plasma_energy_over_polarisations_eV": 4.44, "polarisation_of_plasmon_and_onset": "along c", "lowest_plasmon_eV": 19.38, "interband_onset_eV": null, "reflectance_percent": {"450 nm": 43, "550 nm": 45, "633 nm": 50, "650 nm": 51}, "permittivity_at_633_nm": {"ε1": -0.71, "ε2": 14}, "interband_ε2": {"0.5 eV": 25, "0.75 eV": 24, "1 eV": 22, "1.25 eV": 19, "1.5 eV": 17, "2 eV": 14, "3 eV": 11, "5 eV": 7.3}, "plasmonic_quality_−ε1/ε2_at_633_nm": 0.05, "colour_CIELAB": {"L*": 73, "a*": 3, "b*": 3, "C*": 4}, "sunlight_absorbed_by_an_opaque_piece_percent": 45, "daylight_through_a_10_nm_film_percent": 33, "width_of_hyperbolic_range_eV": 0.0, "absorption_of_a_small_sphere_in_water_um2_per_um3": {"400 to 700 nm": 19, "700 to 1350 nm": 6.9}, "mean_interband_ε2_from_800_to_2500_nm": 21}, "structure": {"cell": {"a": 2.895, "c": 6.402}, "sites": [["Mn", "1a", 0, 0, 0], ["Rh", "1b", 0, 0, 0.5], ["Al", "2h", 0.5, 0.5, 0.2592]], "relaxed_in": "r²SCAN", "starting_structure": "a calculated one, made by putting other elements into a structure from the Materials Project or the Crystallography Open Database and relaxing it with the learned potential PET-OMat"}, "ground_state": {"method": "r²SCAN", "program": "dft", "energy_above_hull_meV_per_atom": 35, "magnetic_order": "ferromagnetic"}, "notes_on_the_results": {"notes": ["The free electrons' plasma energy is 5.14 eV (4.4 across c and 6.3 along c). The plasmon is given for light polarised along c, where the crystal conducts best. That polarisation's ε₁ first rises through zero at 2.26 eV, but with an ε₂ of 10 that is too damped to count as a plasmon. The lowest zero that is sharp, or has little loss, is the plasmon at 19.38 eV.", "Up to 8 eV, the mean ε₂ of the transitions between bands has a local peak of 8.5 at 5.9 eV. For light polarised along c, the ε₂ of the transitions between bands is already over 1 at 0.3 eV, the lowest energy that is looked at, so no onset is given. A clear window, in which it stays under 1 just above the plasmon, is looked for only where the plasmon lies under 5 eV.", "At 633 nm, by axis, ε is 0.97 + 15i across c and −4.1 + 12i along c. Depending on the polarisation, it reflects 48% across c and 53% along c, a contrast of 5 points.", "Between 0.5 and 5 eV, a small sphere of it in water absorbs with its most prominent peak at 4.39 eV, where its cross-section for each volume is 53 μm² per μm³ and ε is −1.8 + 6.1i for the polarisation that absorbs most. The sphere's plasmon needs ε₁ near −3.5 and a small ε₂.", "From 1.37 eV to 2.25 eV, ε₁ is negative for one polarisation and positive for another, and that is the widest of several such stretches. But to count as hyperbolic it has to be larger in size than ε₂ in both, and no such range is 0.05 eV wide. Within that stretch it comes nearest at 2.18 eV, where ε is 1.4 + 14i across c and −1.1 + 10i along c."]}, "run_times": {"this_property": ["r²SCAN single point with independent-particle optics (4 atoms, 4,096 k-points, 49 bands, k·p interpolation between the k-points, spin-polarised): 91 s on 4 vCPUs (AMD EPYC)."]}}